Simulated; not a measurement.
{"formula": "LiRuTeO6", "space_group": "P4_2nm", "property": "refractive index and optical absorption", "method": {"name": "r²SCAN by independent particles, moved to HSE06's gap, without excitons, local fields, phonons or spin–orbit coupling", "program": "dft", "known_error": "We have no test on magnets, and in our tests on 54 other crystals with direct gaps over 1.2 eV, it missed the refractive index measured below the gap by 3% on average."}, "notes": ["Spin–orbit coupling, which is left out, may change the gap and this spectrum.", "The onsets share the error of HSE06's gap. In our one test on a magnet of a 4d or 5d metal HSE06's gap was about 2 eV wider than the measured one, and in 44 magnetic insulators of 3d metals it missed by 0.7 eV on average.", "The remaining notes are on the crystal's structure and ground state.", "The magnetic orders were compared without spin–orbit coupling, which is strong on Ru, and can change which is lowest.", "r²SCAN can choose the wrong magnetic order, or give one to a crystal that really has none."], "caution": "Some of these results are doubtful; see the notes after them.", "structure": {"cell": {"a": 4.628, "c": 8.897}, "sites": [["Li", "2a", 0, 0, 0], ["Ru", "2a", 0, 0, 0.3275], ["Te", "2a", 0, 0, 0.6689], ["O", "4c", 0.1871, 0.1871, 0.4991], ["O", "4c", 0.2036, 0.2036, 0.1717], ["O", "4c", 0.1995, 0.1995, 0.8259]], "relaxed_in": "r²SCAN", "starting_structure": "a calculated one from the Alexandria database"}, "values": {"refractive_index_at_long_wavelengths": 2.46, "electronic_permittivity": 6.04, "refractive_index_at_589_nm": 2.79, "refractive_index_at_589_nm_by_polarisation": {"across c": 2.79, "along c": 2.8}, "birefringence_at_long_wavelengths": 0.143, "birefringence_at_589_nm": 0.011, "abbe_number": null, "onset_of_direct_absorption_at_1_per_μm_eV": 2.1, "onset_above_band_gap_eV": 0.29, "onset_of_direct_absorption_at_10_per_μm_eV": 2.65, "direct_absorption_at_589_nm_per_μm": 1.0, "efficiency_of_an_ideal_solar_cell_0.5_μm_thick_by_direct_absorption_percent": 17.6}, "ground_state": {"method": "r²SCAN", "program": "dft", "energy_above_hull_meV_per_atom": 2, "magnetic_order": "antiferromagnetic"}, "notes_on_the_results": {"notes": ["Every transition is moved up by 1.24 eV, which makes the least direct gap 1.81 eV, as in HSE06. That is also its band gap.", "The transition across r²SCAN's least direct gap is forbidden or nearly so: its Kane energy 2|p|²/m is under 0.01 eV. The first transition at that point whose mean Kane energy is 1 eV or more lies 2.72 eV higher.", "Some polarisation reaches 1 per μm at 2.08 eV, and at 2.43 eV all of them do, a spread of 0.35 eV. By axis, it is first reached at 2.08 eV across c and 2.43 eV along c.", "Up to 9 eV, the mean ε₂, smoothed by 0.1 eV, has 5 peaks, of which the lowest in energy and the most prominent are 4.2 at 3.0 eV, 6.2 at 4.2 eV, 4.8 at 5.7 eV and 5.4 at 7.0 eV.", "Light of 589 nm lies above the direct gap, so the index there is the real part of a complex one, which we haven't tested and which can change fast with the wavelength. The mean index rises by 0.2840 from 656 to 486 nm, for an Abbe number of 6.3, which doesn't count, since the crystal absorbs at or near those wavelengths.", "Sunlight (AM1.5G) offers 19.4 mA/cm² above the band gap of 1.81 eV, of which a film 500 nm thick on a mirror, with no reflection at its front, absorbs 12.7. With only the radiative loss of a perfect absorber with that gap, a film's efficiency would be 17.6%. That is as uncertain as the absorption near the edge.", "The shift exceeds the gap that it corrects, so the strength of the absorption near the edge is uncertain. Where that absorption is strong, the index is uncertain too, even at long wavelengths. In a magnet one shift for all transitions is crude, and those within an ion's own shell, which colour many such crystals, are missing. If p, d or f levels of Te form a band edge, spin–orbit coupling mixes them, which can brighten a weak or forbidden transition, though not one that parity forbids, and can shrink the spread between polarisations.", "HSE06 can hold up moments and open a false gap in a compound of a 4d or 5d metal that is really a metal, as many ruthenates and molybdates are.", "The remaining notes are on the crystal's structure and ground state.", "Without a U, the gap in r²SCAN of a compound with moments on an open d shell can be several times too narrow."]}, "run_times": {"this_property": ["HSE06 single point with band energies (36 atoms, 32 k-points, bands at 3 k-points, spin-polarised): 2.8 min on 16 vCPUs (Intel Xeon).", "r²SCAN single point with independent-particle optics (36 atoms, 128 k-points, 253 bands, k·p interpolation between the k-points, spin-polarised): 3.9 min on 16 vCPUs (Intel Xeon).", "r²SCAN single point with independent-particle optics (36 atoms, 128 k-points, 1 k-point for the optics, 64 empty bands, spin-polarised): 82 s on 16 vCPUs (Intel Xeon).", "Together these used 2.1 vCPU-hours."]}}